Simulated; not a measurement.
{"formula": "Y5Pd4Au", "space_group": "P4/mmm", "property": "Bader charges", "method": {"name": "r²SCAN, with Bader's analysis of the density", "program": "our DFT code", "known_error": "In our tests on over 100 crystals, our DFT code's and VASP's mean charges of an element differed by 0.01 e in the median, and by about 0.3 e at most, in perchlorates, where our DFT code's match a calculation with all the electrons."}, "notes": ["A Bader charge is not an oxidation state: in a salt it's usually smaller, and in an alloy it also counts how the atoms share the space.", "Our own script averages the atoms' charges, and gives any maximum of the density on a bond between two like atoms of a non-metal or metalloid to those atoms.", "Electrons between the atoms, as in an electride, count as an atom's unless the density has a maximum there.", "The values leave out spin–orbit coupling."], "values": {"mean_charges_e": {"Y": 1.67, "Pd": -1.66, "Au": -1.7}, "mean_basin_volumes_Å3": {"Y": 15.5, "Pd": 27.5, "Au": 29.6}}, "structure": {"cell": {"a": 3.512, "c": 17.62}, "sites": [["Y", "1a", 0, 0, 0], ["Y", "2g", 0, 0, 0.1981], ["Y", "2g", 0, 0, 0.3962], ["Pd", "2h", 0.5, 0.5, 0.0989], ["Pd", "2h", 0.5, 0.5, 0.2971], ["Au", "1d", 0.5, 0.5, 0.5]], "relaxed_in": "r²SCAN", "starting_structure": "a calculated one from the Alexandria database"}, "ground_state": {"method": "r²SCAN", "program": "our DFT code", "energy_above_hull_meV_per_atom": 39, "magnetic_order": "none"}, "run_times": {"this_property": ["Our DFT code, r²SCAN single point with Bader charges (10 atoms, 392 k-points): 35 s on 4 vCPUs (Intel Xeon)."]}}